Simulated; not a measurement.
{"formula": "TlNpCl6", "space_group": "P-31c", "property": "relaxed structure and formation energy", "method": {"name": "r²SCAN+U (U = 1 eV on Np)", "program": "dft", "known_error": "On 18 oxides and halides of Np and Pu in our tests, each left out of the fit of its elements' energies, it missed measured formation enthalpies by 0.04 eV per atom on average, but, partly against estimated enthalpies, it put some halides 0.05 to 0.27 too low."}, "notes": ["A learned potential took the relaxation's first steps, and DFT finished it. No distortion of lower symmetry was looked for, except any that an order of spins or orbitals brings, so the crystal may be unstable against one.", "The values with spin–orbit coupling rest on a further run, with no atom moved and the spins started along c. All the others leave it out.", "The hull is built from a list of measured and predicted phases of these elements, in the same method. Most of those were relaxed by a learned potential and then loosely by DFT, which in a few left the potential's cell as it was.", "The energies of the metals with a U, and of O₂, F₂ and Cl₂, each have a shift that is fitted to measured formation enthalpies.", "In our tests on halides, partly against estimated enthalpies, the method favoured trivalent Np too much, by up to 0.25 eV per atom, which bears on the energy above the hull.", "The formation energy is relative to hcp Tl, Np's fitted energy and Cl₂'s fitted energy.", "Our list of phases has no other structure of this formula, so none was compared.", "The moments on neptunium are the spins alone, without the orbital moment, which opposes the spin and is usually as large or larger. The real moments on neptunium, and their order, may be quite different, or they may vanish.", "Neptunium has no stable isotope, so this crystal is radioactive.", "The formation energy isn't corrected for spin–orbit coupling.", "In our tests on NpO₂ and PuO₂, the gap in r²SCAN+U was 0.9 to 1.4 eV too narrow (against the measured gaps in McCleskey et al., J. Appl. Phys. 113, 013515, 2013).", "With spin–orbit coupling a gap in r²SCAN+U is usually too narrow, so it needn't be nearer the real one than the gap without.", "r²SCAN+U can choose the wrong magnetic order, or give one to a crystal that really has none."], "caution": "Some of these results are doubtful; see the notes after them.", "values": {"formation_energy_eV_per_atom": -1.59, "energy_above_hull_meV_per_atom": 77, "band_gap_eV": 1.0, "gap_is_direct": false, "least_direct_gap_eV": 1.16, "density_g_per_cm3": 4.13, "volume_Å3_per_atom": 32.88, "magnetic_order": "ferromagnetic", "kind_of_order_is_decided_in_this_method": false, "net_moment_μB_per_formula_unit": 2.0, "band_gap_with_spin_orbit_eV": 0.72, "dimensions_of_bonding": 3, "is_polar": false, "nearest_neighbours_Å": {"Np–Cl": 2.53, "Tl–Cl": 3.22}, "neighbours": {"Tl": "6 Cl at 3.22 Å [TlCl₆ octahedron, angles 86 to 93°]", "Np": "6 Cl at 2.53 Å [NpCl₆ octahedron]", "Cl": "1 Np at 2.53 Å and 1 Tl at 3.22 Å"}, "lowest_mixture_of_other_formulas": [{"formula": "NpCl4", "space_group": "C2/m", "share_of_atoms": 0.469, "formation_energy_eV_per_atom": -2.055, "structure_is_by_analogy": true}, {"formula": "Tl2NpCl6", "space_group": "P2_1/c", "share_of_atoms": 0.281, "formation_energy_eV_per_atom": -1.741, "structure_is_from": "Alexandria"}, {"formula": "TlCl3", "space_group": "C2/m", "share_of_atoms": 0.25, "formation_energy_eV_per_atom": -0.859, "structure_is_from": "the Materials Project"}], "energy_above_that_mixture_meV_per_atom": 77}, "structure": {"cell": {"a": 6.845, "c": 12.964}, "sites": [["Tl", "2c", "1/3", "2/3", 0.25], ["Np", "2b", 0, 0, 0], ["Cl", "12i", 0.0545, 0.3233, 0.6139]], "relaxed_in": "r²SCAN+U (U = 1 eV on Np)", "before_relaxation": {"source": "a calculated one from the Alexandria database", "space_group": "P-31c", "cell": {"a": 7.054, "c": 13.197}, "sites": [["Tl", "2c", "1/3", "2/3", 0.25], ["Np", "2b", 0, 0, 0], ["Cl", "12i", 0.037, 0.3095, 0.6106]]}}, "notes_on_the_results": {"notes": ["The lowest orders that were compared lie within 1 meV per magnetic atom of each other, so in this method the crystal would order only below about 10 K, if at all, unless other pairs of spins couple more strongly.", "Through its 6 Cl, Tl shares corners with 6 Np. Through its 6 Cl, Np shares corners with 6 Tl.", "The NpCl₄ in the mixture lies 8 meV per atom below a measured form, which is in space group I4_1/amd (COD 4031207).", "The magnetic order is undecided, since the lowest states are too close to rank with confidence.", "The gap depends on the order: in r²SCAN+U and on the same k-points, another state, with opposed spins and no net moment, has a gap that is 0.09 eV wider.", "Occupations of the f shells' natural orbitals, out of 1 for each spin, with U = 1 eV on Np: Np, majority 1.00 × 2, 0.36 × 2, 0.17, 0.10 × 2 and minority 0.16, 0.15 × 2, 0.07 × 2, 0.04, 0.00. These 5f orbitals are found without spin–orbit coupling, which would mix them, so the real states are combinations of them.", "The electrons with a U may settle in several states, and this is the lowest that a search found in this cell.", "The band gap is indirect, from Γ to H. Both edges of the gap belong to the majority spin. The least direct gap within one spin lies at Γ."]}, "run_times": {"relaxation_and_ground_state": ["The learned potential PET-OMat, first guess at the structure, which DFT may not use (16 atoms): 9 s on 4 vCPUs (Intel Xeon).", "r²SCAN+U single point, 7 runs (16 atoms): from 24 s (32 k-points, light settings) to 90 s (32 k-points, spin-polarised, light settings) on 4 vCPUs (Intel Xeon), summing to 6.3 min.", "r²SCAN+U single point, 4 runs (32 atoms, 16 k-points, spin-polarised, light settings): 41 to 83 s each on 16 vCPUs (Intel Xeon), summing to 4.0 min.", "r²SCAN+U search for the lowest filling of the orbitals, 2 runs (16 atoms, spin-polarised, light settings): 34 s (12 k-points) and 7.2 min (2×2×2 k-mesh) on 4 vCPUs (Intel Xeon).", "r²SCAN+U relaxation, 5 runs (spin-polarised): from 44 s (16 atoms, 96 k-points, 2 steps) to 4.3 min (32 atoms, 48 k-points, 2 steps) on 16 vCPUs, summing to 9.7 min.", "r²SCAN+U single point with band energies, 3 runs (16 atoms, spin-polarised): from 15 s (18 k-points, bands at 15 k-points) to 88 s (96 k-points, bands at 16 k-points) on 16 vCPUs, summing to 2.5 min.", "r²SCAN+U+SOC single point with band energies, 2 runs (16 atoms, 18 k-points): 4.3 min (bands at 15 k-points) and 11 min (with a search for the band edges over many further k-points) on 16 vCPUs (Intel Xeon).", "Together these used 9.4 vCPU-hours."]}}